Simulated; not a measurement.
{"subject": "A step of wet etching: the Si–Ge bond of Si(GeH₃)₃–GeH₃, attacked in water by F⁻ with NH₄⁺, with 3 further water molecules", "context": "The cluster is a free molecule that stands for one site of SiGe, with no lattice to hold it. The etchant is met in ammonium fluoride. Clusters and etchants are crossed systematically, so this needn't be a workable etch, and one step's rate isn't a film's etch rate.", "cluster_smiles": "[GeH3][Si:1]([GeH3])([GeH3])[GeH3:2]", "etchant_smiles": "[F-:3].[NH4+]", "numbered_atoms": "1 is the centre, 2 leaves it, and 3 or an atom like it attacks. Protons on N, O, S and halogens are free to move, so the names are of the starting forms.", "total_charge": 0, "method": {"search": "A learned potential (OrbMol-v2), with a correction for the solvent that we fitted to DFT, searched at random for the complexes, intermediates and saddles, with protons passing directly or by way of the other molecules. It kept only paths on which the named etchant breaks the named bond, though a water may bind the centre too, and which leave the cluster's other bonds whole. So an attack by another of the molecules, on another bond or on a capping group may be faster. Most of that search ran on a quicker network that we taught to copy the potential, which then refined the lowest. All structures are closed shells, so no path by way of radicals, or of the solid's own electrons and holes, was searched.", "structures_and_vibrations": "B3LYP-D4 in PySCF, in a C-PCM continuum of water with SMD's radii (but at least 2 Å for metals), then converged the lowest candidates, followed each saddle downhill to both its ends by relaxations in short steps, and gave the vibrations, by differences of its forces. Its basis is def2-SVP on H to F, and def2-TZVP on heavier atoms without the main groups' f functions, with diffuse functions on N, chalcogens and halogens. Every structure, vibration and energy here is from DFT or beyond. ", "energies": "Final energies are single points by PySCF, in the def2-TZVPD basis with density fitting, in SMD's continuum of water at 25 °C, with SMD18's radii for Br and I and at least 2 Å for each metal. Elements past Kr have def2's scalar-relativistic core potentials, and there is no other relativity, no spin–orbit coupling and no counterpoise correction. The second continuum is C-PCM, with 1.2 times the van der Waals radii (1.32 Å for H, and at least 2.4 Å for metals) and no surface tensions. The values in a vacuum are on the same structures. There most ions with two or more negative charges don't bind their last electrons, which only the basis holds in. CCSD(T) is a composite estimate of its basis limit in a vacuum, with ωB97M-V's solvation energy added: Hartree–Fock in quadruple zeta, MP2's correlation extrapolated from triple and quadruple zeta (both by PySCF), and Psi4's DLPNO-CCSD(T) less its local MP2 in triple zeta, with its normal cut-offs, but for a tight one on pairs and looser ones on triples. The bases are jun-cc-pV(n+d)Z for H, B to F and Al to Cl, cc-pwCVnZ for the d block, and aug-cc-pwCVnZ less its highest diffuse shell for the heavier p block, with core potentials from Cu on. The d block's outer cores and the heavier p block's d shells are correlated, and other cores are frozen. On 14 small reactions of ours, the local approximation was 0.014 eV (0.6% of their mean size) from canonical CCSD(T) on average, and at most 0.04 eV (3%), and bound every complex a little too weakly.", "charges_and_bond_orders": "Charges, Wiberg's bond orders (both in intrinsic atomic orbitals) and frontier levels are ωB97M-V's in SMD. Atoms are numbered by their lines in that point's own structure, and angles are in degrees.", "free_energies": "A free energy adds to each method's energy the zero-point and thermal terms of a rigid rotor and harmonic oscillator, with Grimme's free-rotor entropy for soft modes, at 1 mol/L. Each state is the lowest arrangement that was found for it, with no symmetry number or entropy of conformers, so values are for one bond. Changes of conformer and of hydrogen bonds, the moves of protons away from an intermediate's centre or within the reactants' and products' complexes, and a metal's uptake of water are all taken to be fast.", "barriers_and_rates": "The barrier is the largest rise in free energy along the path, from the separate reactants, their complex, or any intermediate that is reached before that rise's top. B3LYP-D4, with estimated thermal terms, judges which minima off the path are so reached. But where such a minimum seemed deep enough to raise the barrier, and its way in lay within about 30 kJ/mol of that top, ωB97M-V at 25 °C settles it for all methods. Every method's barrier is along the path that is lowest by ωB97M-V, which needn't be its own lowest. Rates are Eyring's, with no tunnelling or recrossing. The continuum is that of pure water at 25 °C at every temperature, which is a rough stand-in for a hot or concentrated bath, and its own entropy is counted in the energy. Bringing molecules together costs a gas's entropy here, so a barrier from the separate reactants probably grows too fast with temperature, by roughly 15 kJ/mol in 100 K, and these rates give no reliable activation energy."}, "known_errors": "These calculations missed their check against measurements, in every method. On 31 measured rates of molecules in water, ωB97M-V's barriers are 13 kJ/mol (17%) off on average, which is over a hundredfold in rate. It orders 49 of 53 clearly different pairs of molecules' rates rightly, but its differences are about as far off as the measured ones are large. Against 19 etch rates of Si, Ge and their compounds, each taken as one site's barrier, it's 27 kJ/mol (30%) off, and orders only 16 of 21 clear pairs rightly, so it doesn't predict selectivities. Its 22 activation energies are 30 kJ/mol (51%) too low on average. No molecule tested an oxidation, fluoride's attack on Si, or any bond of Si or Ge but Si–O, and nothing tested HfO₂, ZrO₂, a low-k film or any III–V compound but AlN. For bonds of Ge, ωB97M-V rightly makes SiGe slower than Si in TMAH, but with a barrier 40 kJ/mol (46%) too high. That of Ge in H₂O₂ is 57 (83%) too high, which wrongly makes it slower than Si there, though it really etches far faster. In our own tests, three new searches in place of the one, with an earlier and less thorough way of following them up, moved 102 barriers by 4 kJ/mol (6%) on average, 13 of them by over 10, and by at most 26. Converging and vibrating the structures again in a triple-zeta basis on every atom moved 21 smaller cases' barriers by 1.2 kJ/mol (1.4%) on average, and by at most 4. The forces leave out the grid's response. Adding it, on a finer grid, moved 34 structures' free energies by 0.3 kJ/mol on average (0.4% of a typical barrier), and by at most 3.", "separate_reactants": {"about": "The zero of every level is the cluster alone at 1 mol/L, and the etchant together with its waters at 1 mol/L, each in the continuum. That leaves out the coming together of F⁻ and NH₄⁺ from a dilute bath, whose free energy is −6 kJ/mol by ωB97M-V at 1 mol/L, from three waters round each. The etchant's waters are arranged as in a further search, for forms with fewer hydrogen bonds, whose softer vibrations lower the free energy. ", "cluster": {"centre": "Si2", "centre's_charge": -0.01, "centre's_neighbours": [{"atoms": "Si2–Ge5", "group": "GeH₃, which leaves", "length_ang": 2.39, "bond_order": 0.99, "charge": 0.26}, {"atoms": "Si2–Ge1", "group": "GeH₃", "length_ang": 2.391, "bond_order": 0.99, "charge": 0.26, "angle_from_the_leaving_atom": 110}, {"atoms": "Si2–Ge3", "group": "GeH₃", "length_ang": 2.39, "bond_order": 0.99, "charge": 0.26, "angle_from_the_leaving_atom": 110}, {"atoms": "Si2–Ge4", "group": "GeH₃", "length_ang": 2.39, "bond_order": 0.99, "charge": 0.26, "angle_from_the_leaving_atom": 109}], "highest_filled_eV": -9.429, "lowest_empty_eV": 1.187}, "etchant_with_its_waters": {"molecules": "F⁻ + NH₄⁺ + 3 H₂O", "highest_filled_eV": -11.274, "imaginary_modes_counted_as_real_per_cm": ["50i", "33i", "23i", "15i"]}}, "mechanism": "associative: the centre takes a new group, and the bond breaks afterwards", "lowest_path_found": [{"point": "the reactants' complex", "molecules": "Ge₄SiH₁₂ + F⁻ + NH₄⁺ + 3 H₂O", "free_energy_at_25_C_kJ_per_mol": {"ωB97M-V": 38.8, "PBE0-D3(BJ)": 34.1, "r²SCAN-D4": 38.0, "LC-ωPBE-D3(BJ)": 37.2, "ωB97M-V in C-PCM": 53.9}, "energy_without_thermal_terms_by_ωB97M-V_kJ_per_mol": -34.4, "centre": "Si2", "centre's_charge": -0.02, "centre's_neighbours": [{"atoms": "Si2–Ge5", "group": "GeH₃, which leaves", "length_ang": 2.393, "bond_order": 0.99, "charge": 0.25}, {"atoms": "Si2–Ge1", "group": "GeH₃", "length_ang": 2.391, "bond_order": 0.99, "charge": 0.25, "angle_from_the_leaving_atom": 111}, {"atoms": "Si2–Ge3", "group": "GeH₃", "length_ang": 2.391, "bond_order": 0.99, "charge": 0.26, "angle_from_the_leaving_atom": 109}, {"atoms": "Si2–Ge4", "group": "GeH₃", "length_ang": 2.391, "bond_order": 0.99, "charge": 0.25, "angle_from_the_leaving_atom": 110}]}, {"point": "saddle 1", "what": "Between the two ends of its descents, Si2–F6 forms.", "unstable_mode_per_cm": "102i", "that_mode_mostly_changes": ["Si2–F6"], "free_energy_at_25_C_kJ_per_mol": {"ωB97M-V": 86.6, "PBE0-D3(BJ)": 92.1, "r²SCAN-D4": 93.2, "LC-ωPBE-D3(BJ)": 95.7, "ωB97M-V in C-PCM": 82.8}, "energy_without_thermal_terms_by_ωB97M-V_kJ_per_mol": 23.6, "centre": "Si2", "centre's_charge": 0.21, "centre's_neighbours": [{"atoms": "Si2–Ge5", "group": "GeH₃, which leaves", "length_ang": 2.388, "bond_order": 0.97, "charge": 0.23}, {"atoms": "Si2–Ge1", "group": "GeH₃", "length_ang": 2.471, "bond_order": 0.85, "charge": 0.08, "angle_from_the_leaving_atom": 95}, {"atoms": "Si2–Ge3", "group": "GeH₃", "length_ang": 2.387, "bond_order": 0.96, "charge": 0.25, "angle_from_the_leaving_atom": 119}, {"atoms": "Si2–Ge4", "group": "GeH₃", "length_ang": 2.388, "bond_order": 0.97, "charge": 0.24, "angle_from_the_leaving_atom": 119}, {"atoms": "Si2–F6", "group": "F", "length_ang": 2.201, "bond_order": 0.15, "charge": -0.72, "hydrogen_bonds_accepted": 1, "angle_from_the_leaving_atom": 85}]}, {"point": "intermediate 1", "what": "an adduct", "molecules": "Ge₄SiH₁₂F⁻ + NH₄⁺ + 3 H₂O", "free_energy_at_25_C_kJ_per_mol": {"ωB97M-V": 75.2, "PBE0-D3(BJ)": 79.0, "r²SCAN-D4": 78.1, "LC-ωPBE-D3(BJ)": 89.4, "ωB97M-V in C-PCM": 68.8}, "energy_without_thermal_terms_by_ωB97M-V_kJ_per_mol": 4.7, "centre": "Si2", "centre's_charge": 0.38, "centre's_neighbours": [{"atoms": "Si2–Ge5", "group": "GeH₃, which leaves", "length_ang": 2.396, "bond_order": 0.95, "charge": 0.21}, {"atoms": "Si2–Ge1", "group": "GeH₃", "length_ang": 2.397, "bond_order": 0.95, "charge": 0.21, "angle_from_the_leaving_atom": 118}, {"atoms": "Si2–Ge3", "group": "GeH₃", "length_ang": 2.569, "bond_order": 0.72, "charge": -0.02, "angle_from_the_leaving_atom": 90}, {"atoms": "Si2–Ge4", "group": "GeH₃", "length_ang": 2.399, "bond_order": 0.94, "charge": 0.21, "angle_from_the_leaving_atom": 122}, {"atoms": "Si2–F6", "group": "F", "length_ang": 1.867, "bond_order": 0.29, "charge": -0.67, "hydrogen_bonds_accepted": 1, "angle_from_the_leaving_atom": 91}], "imaginary_modes_counted_as_real_per_cm": ["22i"]}, {"point": "saddle 2", "what": "Between the two ends of its descents, Si2–Ge5 breaks.", "unstable_mode_per_cm": "62i", "that_mode_mostly_changes": ["Si2–Ge5"], "free_energy_at_25_C_kJ_per_mol": {"ωB97M-V": 102.3, "PBE0-D3(BJ)": 113.9, "r²SCAN-D4": 111.4, "LC-ωPBE-D3(BJ)": 128.6, "ωB97M-V in C-PCM": 94.2}, "energy_without_thermal_terms_by_ωB97M-V_kJ_per_mol": 37.1, "centre": "Si2", "centre's_charge": 0.64, "centre's_neighbours": [{"atoms": "Si2–Ge5", "group": "GeH₃, which leaves", "length_ang": 3.692, "bond_order": 0.05, "charge": -0.39}, {"atoms": "Si2–Ge1", "group": "GeH₃", "length_ang": 2.398, "bond_order": 0.96, "charge": 0.22, "angle_from_the_leaving_atom": 73}, {"atoms": "Si2–Ge3", "group": "GeH₃", "length_ang": 2.406, "bond_order": 0.96, "charge": 0.21, "angle_from_the_leaving_atom": 84}, {"atoms": "Si2–Ge4", "group": "GeH₃", "length_ang": 2.398, "bond_order": 0.96, "charge": 0.22, "angle_from_the_leaving_atom": 74}, {"atoms": "Si2–F6", "group": "F", "length_ang": 1.669, "bond_order": 0.57, "charge": -0.61, "hydrogen_bonds_accepted": 0, "angle_from_the_leaving_atom": 173}]}, {"point": "intermediate 2", "what": "an intermediate with the bond broken and a new group on the centre", "molecules": "Ge₃SiH₉F + GeH₃⁻ + NH₄⁺ + 3 H₂O", "free_energy_at_25_C_kJ_per_mol": {"ωB97M-V": 97.3, "PBE0-D3(BJ)": 105.6, "r²SCAN-D4": 104.9, "LC-ωPBE-D3(BJ)": 123.3, "ωB97M-V in C-PCM": 97.7}, "energy_without_thermal_terms_by_ωB97M-V_kJ_per_mol": 28.9, "centre": "Si2", "centre's_charge": 0.62, "centre's_neighbours": [{"atoms": "Si2–Ge5", "group": "GeH₃, which leaves", "length_ang": 3.834, "bond_order": 0.06, "charge": -0.32}, {"atoms": "Si2–Ge1", "group": "GeH₃", "length_ang": 2.399, "bond_order": 0.96, "charge": 0.22, "angle_from_the_leaving_atom": 77}, {"atoms": "Si2–Ge3", "group": "GeH₃", "length_ang": 2.398, "bond_order": 0.96, "charge": 0.22, "angle_from_the_leaving_atom": 81}, {"atoms": "Si2–Ge4", "group": "GeH₃", "length_ang": 2.399, "bond_order": 0.96, "charge": 0.21, "angle_from_the_leaving_atom": 74}, {"atoms": "Si2–F6", "group": "F", "length_ang": 1.68, "bond_order": 0.54, "charge": -0.62, "hydrogen_bonds_accepted": 0, "angle_from_the_leaving_atom": 175}]}, {"point": "saddle 3", "what": "Between the two ends of its descents, H26 moves from N7 to O10 and H32 moves from O10 to Ge5.", "unstable_mode_per_cm": "1370i", "that_mode_mostly_changes": ["O10–H32", "Ge5–H32"], "free_energy_at_25_C_kJ_per_mol": {"ωB97M-V": 132.5, "PBE0-D3(BJ)": 139.7, "r²SCAN-D4": 125.5, "LC-ωPBE-D3(BJ)": 151.0, "ωB97M-V in C-PCM": 121.4}, "energy_without_thermal_terms_by_ωB97M-V_kJ_per_mol": 73.0, "centre": "Si2", "centre's_charge": 0.66, "centre's_neighbours": [{"atoms": "Si2–Ge5", "group": "GeH₄, which leaves", "length_ang": 5.089, "bond_order": 0, "charge": -0.06}, {"atoms": "Si2–Ge1", "group": "GeH₃", "length_ang": 2.399, "bond_order": 0.96, "charge": 0.22, "angle_from_the_leaving_atom": 58}, {"atoms": "Si2–Ge3", "group": "GeH₃", "length_ang": 2.397, "bond_order": 0.96, "charge": 0.22, "angle_from_the_leaving_atom": 144}, {"atoms": "Si2–Ge4", "group": "GeH₃", "length_ang": 2.396, "bond_order": 0.96, "charge": 0.23, "angle_from_the_leaving_atom": 61}, {"atoms": "Si2–F6", "group": "F", "length_ang": 1.677, "bond_order": 0.55, "charge": -0.62, "hydrogen_bonds_accepted": 0, "angle_from_the_leaving_atom": 113}], "other_changing_bonds": [{"atoms": "Ge5–H32", "length_ang": 1.776, "bond_order": 0.64}, {"atoms": "N7–H26", "length_ang": 1.076, "bond_order": 0.71}, {"atoms": "O10–H32", "length_ang": 1.336, "bond_order": 0.32}]}, {"point": "the products' complex", "molecules": "Ge₃SiH₁₀OF⁻ + GeH₄ + NH₄⁺ + 2 H₂O", "free_energy_at_25_C_kJ_per_mol": {"ωB97M-V": 21.0, "PBE0-D3(BJ)": 43.3, "r²SCAN-D4": 30.6, "LC-ωPBE-D3(BJ)": 36.6, "ωB97M-V in C-PCM": 13.5}, "energy_without_thermal_terms_by_ωB97M-V_kJ_per_mol": -44.7, "centre": "Si2", "centre's_charge": 0.75, "centre's_neighbours": [{"atoms": "Si2–Ge5", "group": "GeH₄, which leaves", "length_ang": 5.537, "bond_order": 0, "charge": 0.39}, {"atoms": "Si2–Ge1", "group": "GeH₃", "length_ang": 2.402, "bond_order": 0.93, "charge": 0.18}, {"atoms": "Si2–Ge3", "group": "GeH₃", "length_ang": 2.4, "bond_order": 0.93, "charge": 0.17}, {"atoms": "Si2–Ge4", "group": "GeH₃", "length_ang": 2.401, "bond_order": 0.93, "charge": 0.18}, {"atoms": "Si2–F6", "group": "F", "length_ang": 1.803, "bond_order": 0.39, "charge": -0.69, "hydrogen_bonds_accepted": 0}, {"atoms": "Si2–O8", "group": "OH", "length_ang": 1.868, "bond_order": 0.45, "charge": -0.86, "hydrogen_bonds_accepted": 2}], "imaginary_modes_counted_as_real_per_cm": ["48i"]}], "barrier": {"at_25_C_kJ_per_mol": {"ωB97M-V": 132.5, "PBE0-D3(BJ)": 139.7, "r²SCAN-D4": 125.5, "LC-ωPBE-D3(BJ)": 151.0, "ωB97M-V in C-PCM": 121.4}, "range_over_the_methods_kJ_per_mol": 29.6, "that_range_as_percent_of_ωB97M-V's_barrier": 22, "by_ωB97M-V_it_runs": "from the separate reactants to saddle 3", "its_parts_by_ωB97M-V_kJ_per_mol": {"energy_in_a_vacuum": -0.4, "the_continuum": 73.4, "zero_point_energy": -6.7, "thermal_enthalpy": -5.6, "minus_T_times_entropy": 71.8}, "the_same_rise_by_the_structures'_B3LYP-D4_kJ_per_mol": 145.2}, "rates": [{"celsius": 25, "barrier_by_ωB97M-V_kJ_per_mol": 132.5, "log10_of_the_rate_per_second_with_1_mol_per_L_of_etchant_with_its_parts_together": {"ωB97M-V": -10.4, "PBE0-D3(BJ)": -11.7, "r²SCAN-D4": -9.2, "LC-ωPBE-D3(BJ)": -13.7, "ωB97M-V in C-PCM": -8.5}}, {"celsius": 80, "barrier_by_ωB97M-V_kJ_per_mol": 144.6, "log10_of_the_rate_per_second_with_1_mol_per_L_of_etchant_with_its_parts_together": {"ωB97M-V": -8.5, "PBE0-D3(BJ)": -9.6, "r²SCAN-D4": -7.5, "LC-ωPBE-D3(BJ)": -11.3, "ωB97M-V in C-PCM": -6.9}}], "net_reaction": {"about": "That bond's reaction with the neutral reagent, between separate molecules in the continuum with no explicit water, each at 1 mol/L but for water, which is pure. Against eight measured equilibria, ωB97M-V's net reactions are 28 kJ/mol (109%) too favourable for the four in which HF replaces a borate's OH, and 6 (47%) off on average for the rest. Against the NBS tables (Wagman et al., J. Phys. Chem. Ref. Data 11, Suppl. 2, 1982), ωB97M-V in SMD hydrates a lone HF 14 kJ/mol (43%) too weakly, and a water 4 kJ/mol (16%) too strongly, which by itself makes the side with HF too high.", "smiles": "F + [GeH3][Si]([GeH3])([GeH3])[GeH3] >> F[Si]([GeH3])([GeH3])[GeH3] + [GeH4]", "free_energy_at_25_C_kJ_per_mol": {"ωB97M-V": -72.3, "PBE0-D3(BJ)": -52.2, "r²SCAN-D4": -69.0, "LC-ωPBE-D3(BJ)": -60.0, "CCSD(T)": -64.9, "ωB97M-V in C-PCM": -71.3}, "energy_without_thermal_terms_by_ωB97M-V_kJ_per_mol": -59.8}, "other_saddles_or_held_points": {"about": "These are the structures' own B3LYP-D4 energies, with no thermal terms, above the reactants' complex. None is on the paths above.", "list": [{"between": ["the reactants' complex", "intermediate 2"], "is_a_saddle": true, "energy_kJ_per_mol": 102.9, "changing_bonds_ang": ["Si–Ge 3.15"]}, {"between": ["the products' complex", "an intermediate with the bond broken and a new group on the centre"], "is_a_saddle": true, "energy_kJ_per_mol": 124.4, "changing_bonds_ang": ["Si–F 1.96", "Ge–H 1.92", "O–H 1.19"]}, {"between": ["an intermediate with the bond broken and a new group on the centre", "a side reaction's product"], "is_a_saddle": true, "energy_kJ_per_mol": 127.8, "changing_bonds_ang": ["Si–F 1.96", "Ge–H 1.95", "O–H 1.41", "O–H 1.08", "O–H 1.17"]}]}, "starts_in_the_search": 8748, "series": ["Si–GeH₃, with H or GeH₃ on the centre, in which what changes is the number of GeH₃ groups on the centre", "Si–GeH₃, with OH or GeH₃ on the centre, in which what changes is the number of GeH₃ groups on the centre", "Si–GeH₃, with F or GeH₃ on the centre, in which what changes is the number of GeH₃ groups on the centre", "Si–GeH₃, with GeH₃ or OSiH₃ on the centre, in which what changes is the number of OSiH₃ groups on the centre", "Si(GeH₃)₃–GeH₃ with each etchant"], "structures_ang": {"the separate cluster": ["Ge 1.841 -1.456 0.457", "Si -0.002 -0.003 0.002", "Ge -2.052 -1.191 0.312", "Ge 0.139 0.776 -2.253", "Ge 0.071 1.870 1.486", "H 1.792 -1.970 1.913", "H 1.818 -2.680 -0.484", "H 3.182 -0.719 0.255", "H -2.167 -1.719 1.758", "H -2.137 -2.396 -0.649", "H -3.263 -0.273 0.038", "H 0.094 -0.407 -3.244", "H -1.035 1.722 -2.582", "H 1.457 1.546 -2.484", "H 1.375 2.672 1.290", "H -1.120 2.818 1.228", "H 0.008 1.409 2.958"], "the reactants' complex": ["Ge -0.613 0.978 -1.501", "Si -1.653 0.924 0.651", "Ge -3.642 2.249 0.587", "Ge -0.133 1.834 2.257", "Ge -2.227 -1.317 1.264", "F 3.554 -0.737 -0.908", "N 1.766 -1.664 0.759", "O 0.125 -2.715 -1.321", "O 3.200 1.750 -0.147", "O 2.169 -1.723 -2.872", "H 0.855 0.530 -1.417", "H -1.349 0.051 -2.493", "H -0.645 2.413 -2.071", "H -4.344 2.251 1.962", "H -4.637 1.696 -0.457", "H -3.315 3.709 0.210", "H 1.091 0.909 2.432", "H -0.805 1.996 3.637", "H 0.384 3.217 1.806", "H -2.792 -2.085 0.050", "H -3.308 -1.308 2.368", "H -1.009 -2.094 1.802", "H 1.027 -2.054 0.136", "H 1.378 -0.905 1.328", "H 2.552 -1.291 0.142", "H 2.114 -2.399 1.382", "H 0.779 -2.350 -1.969", "H -0.699 -2.233 -1.489", "H 2.238 1.841 -0.078", "H 3.335 0.815 -0.460", "H 2.727 -1.300 -2.158", "H 1.877 -0.989 -3.433"], "saddle 1": ["Ge -1.970 -2.897 1.288", "Si -0.583 -0.893 1.697", "Ge -0.433 -1.052 4.073", "Ge -2.129 0.661 0.751", "Ge 1.272 -1.628 0.385", "F 0.668 0.855 2.167", "N 0.480 1.184 -2.101", "O -0.316 3.156 -4.034", "O 2.793 -0.288 -2.964", "O 1.304 2.434 0.270", "H -1.290 -4.234 1.713", "H -3.320 -2.896 2.067", "H -2.385 -3.135 -0.196", "H 1.036 -1.192 4.537", "H -1.011 0.204 4.764", "H -1.200 -2.271 4.650", "H -1.732 2.150 0.859", "H -2.335 0.352 -0.754", "H -3.516 0.504 1.419", "H 0.787 -2.146 -0.991", "H 1.959 -2.828 1.083", "H 2.367 -0.573 0.111", "H 1.277 0.632 -2.479", "H 0.175 1.896 -2.795", "H 0.780 1.655 -1.211", "H -0.302 0.553 -1.899", "H -1.278 3.191 -4.159", "H -0.078 4.053 -3.750", "H 2.638 -0.961 -3.646", "H 2.999 -0.797 -2.163", "H 1.072 1.813 1.029", "H 2.270 2.498 0.279"], "intermediate 1": ["Ge -3.909 -0.133 -0.714", "Si -1.550 -0.029 -0.300", "Ge -1.175 -1.755 -2.166", "Ge -0.211 1.561 -1.497", "Ge -0.608 -1.543 1.300", "F -1.837 1.255 1.024", "N 2.719 -1.221 -1.137", "O 2.093 0.704 2.922", "O -0.212 2.154 2.919", "O 2.999 1.052 0.388", "H -4.221 0.139 -2.207", "H -4.770 0.857 0.111", "H -4.453 -1.553 -0.416", "H -1.451 -1.249 -3.623", "H -1.998 -3.088 -2.115", "H 0.293 -2.302 -2.304", "H -1.087 2.347 -2.507", "H 0.914 0.902 -2.332", "H 0.467 2.622 -0.592", "H -1.316 -2.918 1.212", "H -0.714 -1.079 2.775", "H 0.889 -1.819 1.028", "H 2.773 -0.342 -0.549", "H 3.045 -2.024 -0.588", "H 1.751 -1.398 -1.440", "H 3.314 -1.120 -1.968", "H 2.683 1.114 3.572", "H 2.676 0.933 1.320", "H 1.259 1.241 2.955", "H -0.031 3.079 2.694", "H 2.474 1.787 0.035", "H -0.806 1.828 2.199"], "saddle 2": ["Ge -1.363 1.255 0.407", "Si -2.352 -0.707 -0.552", "Ge -3.967 -1.747 0.897", "Ge -0.952 -2.309 -1.657", "Ge 0.083 -1.853 1.974", "F -3.285 -0.097 -1.795", "N 2.589 2.248 0.992", "O 1.978 3.445 -1.478", "O 2.289 -0.348 -0.062", "O 1.744 0.899 -2.472", "H -1.286 1.177 1.942", "H -2.272 2.457 0.043", "H 0.035 1.540 -0.160", "H -3.672 -3.242 1.122", "H -4.055 -1.049 2.268", "H -5.354 -1.634 0.217", "H -0.805 -3.600 -0.831", "H -1.648 -2.686 -2.992", "H 0.445 -1.763 -1.996", "H -1.433 -2.084 2.401", "H 0.544 -3.349 2.304", "H 0.517 -1.238 3.387", "H 1.870 2.434 1.699", "H 3.510 2.477 1.378", "H 2.402 2.822 0.134", "H 2.552 1.239 0.714", "H 1.879 2.568 -1.929", "H 2.709 3.887 -1.936", "H 1.538 -0.800 0.416", "H 3.018 -0.988 -0.049", "H 1.901 0.382 -1.646", "H 0.842 0.666 -2.740"], "intermediate 2": ["Ge -0.450 -2.075 -2.069", "Si -0.820 -2.339 0.287", "Ge 0.502 -4.068 1.292", "Ge -1.019 -0.343 1.601", "Ge 2.612 -0.637 0.137", "F -2.379 -2.960 0.361", "N -1.386 1.866 -1.531", "O 0.678 3.866 0.874", "O -2.013 3.342 0.783", "O 1.409 2.203 -1.224", "H 0.667 -3.027 -2.545", "H -1.737 -2.421 -2.854", "H -0.037 -0.639 -2.445", "H -0.402 -5.252 1.718", "H 1.558 -4.612 0.309", "H 1.232 -3.556 2.551", "H -2.478 0.168 1.561", "H -0.104 0.791 1.110", "H -0.668 -0.640 3.076", "H 1.288 -1.573 0.122", "H 2.759 -0.722 1.730", "H 3.606 -1.861 -0.145", "H -1.654 0.879 -1.456", "H -1.747 2.397 -0.701", "H -0.344 1.942 -1.539", "H -1.774 2.254 -2.397", "H 1.130 3.555 1.672", "H 1.012 3.286 0.149", "H -2.237 2.690 1.465", "H -1.055 3.547 0.929", "H 1.977 2.554 -1.928", "H 1.873 1.384 -0.893"], "saddle 3": ["Ge -1.998 -0.557 -0.461", "Si -0.319 -0.921 -2.135", "Ge 0.765 -3.055 -2.004", "Ge 1.171 0.873 -2.684", "Ge -0.875 3.588 0.157", "F -1.262 -1.073 -3.514", "N -0.315 0.005 3.314", "O 1.240 -0.721 0.092", "O 0.152 -2.442 1.914", "O 0.984 1.481 1.493", "H -1.570 0.392 0.666", "H -3.256 0.033 -1.139", "H -2.403 -1.908 0.171", "H 0.171 -3.925 -0.877", "H 2.278 -2.908 -1.747", "H 0.582 -3.822 -3.335", "H 2.633 0.377 -2.645", "H 1.046 2.068 -1.723", "H 0.883 1.377 -4.118", "H -0.227 4.860 -0.502", "H -1.994 4.258 1.039", "H -1.733 3.041 -1.040", "H -0.243 -0.961 2.925", "H -1.300 0.283 3.359", "H 0.082 0.030 4.258", "H 0.223 0.665 2.658", "H 1.202 0.156 0.596", "H 2.174 -0.866 -0.117", "H -0.662 -2.787 1.515", "H 0.570 -1.903 1.196", "H 1.794 1.947 1.751", "H 0.207 2.415 0.936"], "the products' complex": ["Ge 1.560 -2.483 -1.731", "Si -0.423 -1.131 -1.840", "Ge -2.515 -1.983 -1.029", "Ge -0.355 1.083 -2.765", "Ge 1.011 -0.383 3.456", "F -0.747 -1.735 -3.507", "N -1.542 1.588 0.934", "O -0.061 -0.429 -0.147", "O 0.706 3.307 1.170", "O 2.088 1.177 0.138", "H 2.820 -1.684 -2.157", "H 1.852 -2.977 -0.289", "H 1.533 -3.742 -2.635", "H -2.320 -2.843 0.249", "H -3.332 -2.850 -2.021", "H -3.451 -0.823 -0.593", "H 0.853 1.263 -3.721", "H -0.269 2.238 -1.738", "H -1.610 1.365 -3.632", "H 0.319 -1.509 2.667", "H 0.224 0.926 3.286", "H 1.057 -0.765 4.946", "H -0.826 2.331 1.100", "H -2.262 1.932 0.291", "H -1.043 0.755 0.509", "H -1.981 1.322 1.821", "H 0.025 -1.102 0.546", "H 1.323 0.549 0.024", "H 2.446 -0.197 2.932", "H 0.989 3.456 2.085", "H 1.288 2.577 0.836", "H 2.644 0.766 0.816"]}, "run_times": ["search by a learned potential (OrbMol-v2) plus a model of solvation (32 atoms): 877 s on 32 vCPUs (AMD EPYC).", "convergence of saddles, with the descents to their ends, by B3LYP-D4 in C-PCM water, in PySCF, 9 runs (32 atoms): 1,507 to 3,984 s each on 16 vCPUs (AMD EPYC, Intel Xeon).", "relaxation of the lowest candidates by B3LYP-D4 in C-PCM water, in PySCF, 5 runs (32 atoms): 759 to 1,497 s each on 16 vCPUs (AMD EPYC, Intel Xeon).", "vibrations by B3LYP-D4 in C-PCM water, in PySCF, 7 runs (32 atoms): 1,150 to 1,629 s each on 32 vCPUs (AMD EPYC, Intel Xeon).", "def2-TZVPD single points in PySCF, in four functionals in SMD water, and in ωB97M-V also in C-PCM and a vacuum, 9 runs (32 atoms): 814 to 1,185 s each on 8 vCPUs (AMD EPYC, Intel Xeon).", "search by a learned potential (OrbMol-v2) plus a model of solvation, 3 runs (14 to 17 atoms): 27 to 397 s each on 16 vCPUs (AMD EPYC).", "relaxation of the lowest candidates by B3LYP-D4 in C-PCM water, in PySCF, 2 runs (14 to 17 atoms): 53 to 55 s each on 8 vCPUs (AMD EPYC, Intel Xeon).", "vibrations by B3LYP-D4 in C-PCM water, in PySCF, 2 runs (14 to 17 atoms): 183 to 313 s each on 16 vCPUs (AMD EPYC, Intel Xeon).", "relaxation of the lowest candidates by B3LYP-D4 in C-PCM water, in PySCF, 3 runs (2 to 15 atoms): 12 to 152 s each on 4 vCPUs (AMD EPYC).", "vibrations by B3LYP-D4 in C-PCM water, in PySCF, 3 runs (2 to 15 atoms): 7 to 250 s each on 4 vCPUs (AMD EPYC).", "search by a learned potential (OrbMol-v2) plus a model of solvation, 2 runs (2 to 5 atoms): 11 to 15 s each on 4 vCPUs (AMD EPYC).", "def2-TZVPD single points in PySCF, in four functionals in SMD water, and in ωB97M-V also in C-PCM and a vacuum, 5 runs (2 to 17 atoms): 11 to 274 s each on 4 vCPUs (AMD EPYC)."]}